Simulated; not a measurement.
{"formula": "Ba2RhIrSi2", "space_group": "P-4m2", "property": "plasma frequency and Fermi velocity", "method": {"name": "r²SCAN+rVV10", "program": "The DFT code and BoltzTraP2 26.3.1", "known_error": "In our tests on 28 metals, its plasma frequencies missed the measured ones by 13% in the median and were mostly too high, most of all in the magnets Fe and FeSn, at 1.7 and 2.6 times the measured."}, "notes": ["BoltzTraP2 interpolated the bands from 84 irreducible k-points. The sums over the Fermi surface are at 300 K, without spin–orbit coupling. The plasma frequency is Drude's, unscreened. All electrons are taken to have one mean free path λ, which isn't calculated. Correlations that make electrons heavier are left out.", "These are the figures of the magnetic order that is given, and can change much with that order."], "caution": "The crystal's structure or ground state is in some doubt; see the notes after the results.", "values": {"plasma_frequency_eV": 2.27, "rms_fermi_velocity_1e5_m_per_s": 3.51, "resistivity_times_mean_free_path_1e-16_ohm_m2": 35.4, "lowest_plasma_frequency_eV": 1.46, "highest_plasma_frequency_eV": 2.59, "resistivity_times_mean_free_path_along_best_axis_1e-16_ohm_m2": 28.2, "resistivity_times_mean_free_path_along_worst_axis_1e-16_ohm_m2": 71.7}, "structure": {"cell": {"a": 4.107, "c": 9.801}, "sites": [["Ba", "2g", 0, 0.5, 0.2942], ["Rh", "1a", 0, 0, 0], ["Ir", "1b", 0.5, 0.5, 0], ["Si", "2g", 0, 0.5, 0.8779]], "relaxed_in": "r²SCAN+rVV10", "starting_structure": "a calculated one from the Open Quantum Materials Database"}, "ground_state": {"method": "r²SCAN+rVV10", "program": "dft", "energy_above_hull_meV_per_atom": 0, "magnetic_order": "antiferromagnetic", "kind_of_order_is_decided_in_this_method": false}, "notes_on_the_results": {"notes": ["The plasma frequency is 2.59 eV in the ab plane and 1.46 along c, with a root mean square of 2.27. On their own k-mesh, these sums have 0.44 states per eV and atom at the Fermi level.", "The resistivity times λ is 28.2 × 10⁻¹⁶ Ω m² in the ab plane and 71.7 along c, with a harmonic mean of 35.4.", "The remaining notes are on the crystal's structure and ground state.", "The magnetic order is undecided, since the lowest states are too close to rank with confidence. Each spin is spread over several atoms or lies between them. The spin density's absolute value adds up to 0.72 μB per formula unit, and the moments within atomic spheres, without their signs, to 0.10. The state that counts as parallel spins has a net moment of 0.70 μB per formula unit. DFT often gives a metal weak moments that the real one lacks, so this one's may not be real.", "A further run with spin–orbit coupling ended with markedly other moments than the ground state's, which may or may not be the coupling's doing."]}, "run_times": {"this_property": ["r²SCAN+rVV10 single point with band energies, 2 runs (12 atoms, 288 k-points, spin-polarised): 2.0 min (bands at 40 k-points) and 5.2 min (bands at 84 k-points) on 4 vCPUs (Intel Xeon).", "r²SCAN+rVV10 single point with band energies (12 atoms, 288 k-points, bands at 320 k-points, spin-polarised): 2.7 min on 16 vCPUs (Intel Xeon).", "BoltzTraP2, band interpolation and Boltzmann transport, 2 runs (12 atoms, 16 bands): 7 s (40 irreducible k-points) and 7 s (84 irreducible k-points) on 4 vCPUs (AMD EPYC).", "Together these used 73 vCPU-minutes."]}}